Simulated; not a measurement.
{"material": "amorphous Ge₂Sc₂O₇ on Si", "family": "amorphous insulators on silicon, germanium and other cubic channels", "design": {"channel": "Si", "host": "Sc", "guest": "Ge", "share": 0.5, "nitrogen": 0}, "what": "one periodic stack of amorphous Ge₂Sc₂O₇ and Si(001), with two interfaces", "formula": "Sc22Ge22O93Si88", "method": "A stack is periodic, with two abrupt interfaces on Si(001), and has no native oxide, interlayer, hydrogen or fixed charge. The insulator has just enough extra anions to take the electrons of the faces' cut bonds. The insulator was melted and quenched between the faces by the learned potential PET-MAD, with every mass set to 25 u, under restraints that keep the channel whole, its back bonds free of anions, the anions apart and the film unpolarised. Then r²SCAN relaxed it for up to about eight steps at one k-point, with the channel's inner planes held, and lined up the two sides by the potentials at their atoms. The insulator's edges are medians over 6 cells of the glass alone, which PET-MAD quenched and r²SCAN relaxed. They are from PBE0 with 1/ε∞ of exact exchange, in one snapshot of PET-MAD's zero-point and 300 K vibrations. The channel's edges are HSE06's at r²SCAN's lattice, with the valence edge raised as spin–orbit coupling raises r²SCAN's. The code is our DFT code, but for the channel's lattice and spin–orbit shift and the glass's ε∞, which are VASP's.", "check_against_measurements": {"summary": "This method failed its check, against internal photoemission from one group on 12 channels and photoemission from seven groups on silicon. Between channels, a change in the insulator's conduction edge over the channel's valence edge was 0.68 eV off (root mean square), where 0.5 was allowed and predicting no change gives 0.70. A change of insulator was 0.69 eV off for electrons, against 0.64, and 0.87 for holes, against 0.92. Without silica, both were about twice as far off as predicting no change. Against internal photoemission, the conduction edges of insulators other than silica lay 0.5 eV too low on silicon, on average, and 0.5 eV too high on germanium. Barriers for holes were 0.7 eV too high on average, and Al₂O₃'s and HfO₂'s on silicon 0.9 to 2.3 eV too high. Nine of the alloy channels weren't compared, SiGe among them. The channel's gap, which the barrier for electrons subtracts, is unchecked, as are the density, the permittivity and the bonds.", "properties": {}}, "caveats": ["The potential feels no long-range field, and it sets where the ions near the interface end up, and so the interface's dipole. Melting eight pairs again in r²SCAN moved their mean barriers by up to 0.7 eV, and the standard errors leave that out.", "A stack has a gap if r²SCAN gives it over 0.3 eV at its one k-point. The others are averaged in, and the mean is unsound if they are the majority.", "By our own rule, a cell is partly crystallised if its cations' strongest Bragg peak is over half a perfect crystal's. Glassy ones have 0.15 to 0.4 of it, and some lie between.", "The hybrid's gaps of these glasses can miss those of real films by about 2 eV either way. Silica's is 9.9 eV against a measured 8.9 (Afanas'ev and Stesmans, 2000)."], "against_photoemission": "This very pair wasn't compared. In the check's LaScO₃ on Si, the insulator's conduction edge over the channel's valence edge is 0.18 eV below one group's measured value, and the barrier for holes is within 0.1 eV of what follows from that group's gap of the insulator. In the check's Sc₂O₃ on Si, the insulator's conduction edge over the channel's valence edge is 0.33 eV below one group's measured value, and the barrier for holes is 0.51 eV above what follows from that group's gap of the insulator. This design may miss by another amount.", "this_stack": {"electron_barrier_ev": 2.432, "hole_barrier_ev": 2.443, "r2scan_gap_at_one_k_point_ev": 0.015}, "mean_of_all_stacks": {"electron_barrier_ev": 1.202, "hole_barrier_ev": 3.672, "percent_with_a_gap": 60.0}, "partly_crystallised": false, "strongest_bragg_peak_of_the_cations": 0.173, "mean_atom_of_the_channel_faces": {"bonds_to_insulator_anions": 2.062, "bonds_to_insulator_cations": 0.0, "bonds_along_the_face": 0.0, "share_with_under_four_bonds": 0.0}, "largest_force_left_ev_angstrom": 1.349, "quench_ps": 14.1, "structure_from_learned_potential": {"lattice_angstrom": [[10.88, 0.0, 0.0], [0.0, 10.88, 0.0], [0.0, 0.0, 32.996]], "sites_fractional": [["Si", 0.0161, 0.0225, 0.4115], ["Si", 0.2248, 0.2308, 0.4156], ["Si", 0.9971, 0.476, 0.4129], ["Si", 0.2608, 0.811, 0.4323], ["Si", 0.493, 0.9813, 0.4137], ["Si", 0.7776, 0.2795, 0.4132], ["Si", 0.5082, 0.5134, 0.4108], ["Si", 0.7209, 0.7156, 0.4116], ["Si", 0.1277, 0.3684, 0.3693], ["Si", 0.3766, 0.125, 0.3747], ["Si", 0.1327, 0.8716, 0.3748], ["Si", 0.3847, 0.6164, 0.3645], ["Si", 0.6261, 0.3754, 0.3711], ["Si", 0.8749, 0.1296, 0.3706], ["Si", 0.6286, 0.8718, 0.3709], ["Si", 0.8802, 0.6204, 0.3734], ["Si", 0.9999, 0.249, 0.3284], ["Si", 0.2522, 0.0002, 0.3316], ["Si", 0.0026, 0.7501, 0.3324], ["Si", 0.2475, 0.4981, 0.3289], ["Si", 0.4991, 0.2487, 0.3314], ["Si", 0.7512, 0.0006, 0.3304], ["Si", 0.5017, 0.7543, 0.3285], ["Si", 0.7522, 0.5009, 0.3301], ["Si", 0.125, 0.125, 0.2885], ["Si", 0.375, 0.375, 0.2885], ["Si", 0.125, 0.625, 0.2885], ["Si", 0.375, 0.875, 0.2885], ["Si", 0.625, 0.125, 0.2885], ["Si", 0.875, 0.375, 0.2885], ["Si", 0.625, 0.625, 0.2885], ["Si", 0.875, 0.875, 0.2885], ["Si", 0.0, 0.0, 0.2473], ["Si", 0.25, 0.25, 0.2473], ["Si", 0.0, 0.5, 0.2473], ["Si", 0.25, 0.75, 0.2473], ["Si", 0.5, 0.0, 0.2473], ["Si", 0.75, 0.25, 0.2473], ["Si", 0.5, 0.5, 0.2473], ["Si", 0.75, 0.75, 0.2473], ["Si", 0.125, 0.375, 0.2061], ["Si", 0.375, 0.125, 0.2061], ["Si", 0.125, 0.875, 0.2061], ["Si", 0.375, 0.625, 0.2061], ["Si", 0.625, 0.375, 0.2061], ["Si", 0.875, 0.125, 0.2061], ["Si", 0.625, 0.875, 0.2061], ["Si", 0.875, 0.625, 0.2061], ["Si", 0.0, 0.25, 0.1649], ["Si", 0.25, 0.0, 0.1649], ["Si", 0.0, 0.75, 0.1649], ["Si", 0.25, 0.5, 0.1649], ["Si", 0.5, 0.25, 0.1649], ["Si", 0.75, 0.0, 0.1649], ["Si", 0.5, 0.75, 0.1649], ["Si", 0.75, 0.5, 0.1649], ["Si", 0.125, 0.125, 0.1236], ["Si", 0.375, 0.375, 0.1236], ["Si", 0.125, 0.625, 0.1236], ["Si", 0.375, 0.875, 0.1236], ["Si", 0.625, 0.125, 0.1236], ["Si", 0.875, 0.375, 0.1236], ["Si", 0.625, 0.625, 0.1236], ["Si", 0.875, 0.875, 0.1236], ["Si", 0.0009, 0.0003, 0.081], ["Si", 0.2484, 0.2508, 0.0796], ["Si", 0.0072, 0.4934, 0.0822], ["Si", 0.2502, 0.7504, 0.0815], ["Si", 0.4999, 0.9995, 0.0823], ["Si", 0.7461, 0.2544, 0.0842], ["Si", 0.498, 0.5028, 0.081], ["Si", 0.7511, 0.7503, 0.0814], ["Si", 0.1255, 0.3732, 0.0348], ["Si", 0.3758, 0.1228, 0.0401], ["Si", 0.1283, 0.8757, 0.0389], ["Si", 0.3746, 0.6274, 0.0381], ["Si", 0.6252, 0.3773, 0.0415], ["Si", 0.8712, 0.1329, 0.044], ["Si", 0.6271, 0.8785, 0.04], ["Si", 0.8818, 0.6204, 0.0439], ["Si", 0.9637, 0.2692, 0.9967], ["Si", 0.2703, 0.983, 0.9958], ["Si", 0.0206, 0.7239, 0.0012], ["Si", 0.2334, 0.5247, 0.9932], ["Si", 0.518, 0.2344, 1.0], ["Si", 0.7313, 0.031, 0.0012], ["Si", 0.4838, 0.7747, 0.9982], ["Si", 0.7692, 0.4883, 0.0015], ["O", 0.9376, 0.1843, 0.7937], ["O", 0.9644, 0.3563, 0.5915], ["O", 0.3272, 0.2652, 0.6944], ["O", 0.4829, 0.5794, 0.5986], ["Ge", 0.1113, 0.3115, 0.8737], ["O", 0.6981, 0.4272, 0.5799], ["Sc", 0.8281, 0.4298, 0.6914], ["O", 0.7095, 0.5672, 0.9667], ["O", 0.2154, 0.0295, 0.9543], ["O", 0.1281, 0.6311, 0.9826], ["Ge", 0.3956, 0.7253, 0.8394], ["O", 0.0707, 0.1117, 0.7289], ["O", 0.469, 0.1447, 0.7757], ["O", 0.5515, 0.0356, 0.4543], ["Ge", 0.9294, 0.5265, 0.8668], ["Sc", 0.4508, 0.87, 0.9135], ["Sc", 0.6697, 0.3876, 0.8641], ["O", 0.9524, 0.7709, 0.5279], ["Sc", 0.1827, 0.5021, 0.6907], ["O", 0.8184, 0.2957, 0.7318], ["O", 0.9432, 0.7672, 0.9626], ["O", 0.6264, 0.134, 0.9898], ["Ge", 0.143, 0.7776, 0.6496], ["O", 0.15, 0.9326, 0.6664], ["O", 0.0485, 0.4479, 0.8952], ["Ge", 0.8202, 0.0455, 0.5658], ["O", 0.2446, 0.6549, 0.8159], ["Ge", 0.5998, 0.1262, 0.8852], ["O", 0.5477, 0.7743, 0.8693], ["O", 0.7269, 0.2321, 0.4555], ["O", 0.763, 0.7648, 0.4547], ["O", 0.2751, 0.7316, 0.6236], ["Ge", 0.0637, 0.3283, 0.6328], ["O", 0.5581, 0.6326, 0.7389], ["O", 0.0168, 0.9373, 0.904], ["O", 0.3936, 0.8536, 0.8082], ["O", 0.6148, 0.6136, 0.4214], ["O", 0.0584, 0.7691, 0.7651], ["O", 0.7814, 0.5349, 0.8858], ["O", 0.7393, 0.0107, 0.6088], ["O", 0.1197, 0.1259, 0.4238], ["Ge", 0.0251, 0.8436, 0.5669], ["Sc", 0.3736, 0.0215, 0.8236], ["O", 0.7959, 0.2021, 0.5529], ["O", 0.8693, 0.3838, 0.9865], ["Sc", 0.1823, 0.0551, 0.8946], ["O", 0.3248, 0.2619, 0.5724], ["O", 0.0193, 0.7776, 0.6139], ["O", 0.121, 0.3401, 0.8217], ["O", 0.8247, 0.0319, 0.8561], ["Ge", 0.0625, 0.0629, 0.678], ["O", 0.5514, 0.2692, 0.7101], ["Ge", 0.6244, 0.1194, 0.7898], ["O", 0.0174, 0.6692, 0.8866], ["O", 0.4457, 0.4148, 0.7712], ["O", 0.4865, 0.3649, 0.627], ["O", 0.5317, 0.7384, 0.9534], ["Sc", 0.8586, 0.8677, 0.4887], ["Sc", 0.8416, 0.4015, 0.7835], ["O", 0.5807, 0.0015, 0.9157], ["O", 0.0994, 0.1718, 0.6397], ["O", 0.6947, 0.5134, 0.6595], ["O", 0.011, 0.3994, 0.6772], ["Sc", 0.7107, 0.8721, 0.8471], ["Sc", 0.2032, 0.5893, 0.8982], ["Ge", 0.4286, 0.665, 0.7068], ["Ge", 0.8073, 0.3146, 0.5921], ["Ge", 0.8598, 0.1873, 0.842], ["O", 0.8527, 0.5358, 0.7399], ["O", 0.1944, 0.423, 0.6269], ["O", 0.9491, 0.9704, 0.4508], ["Ge", 0.7324, 0.0882, 0.659], ["O", 0.4293, 0.4596, 0.4472], ["O", 0.2324, 0.2405, 0.8989], ["O", 0.3949, 0.8709, 0.4238], ["O", 0.3488, 0.9911, 0.8823], ["O", 0.2823, 0.4951, 0.9477], ["Ge", 0.2405, 0.9422, 0.5153], ["O", 0.1985, 0.9037, 0.4675], ["O", 0.7877, 0.7882, 0.8964], ["O", 0.1057, 0.6627, 0.6831], ["O", 0.1982, 0.0684, 0.826], ["O", 0.75, 0.9861, 0.5212], ["O", 0.4633, 0.588, 0.8215], ["Ge", 0.5509, 0.5371, 0.7807], ["Ge", 0.4637, 0.2507, 0.6653], ["Ge", 0.6002, 0.4865, 0.6195], ["O", 0.38, 0.8803, 0.9823], ["O", 0.8638, 0.3571, 0.8465], ["O", 0.3119, 0.4534, 0.5263], ["Sc", 0.3589, 0.2788, 0.5126], ["O", 0.7201, 0.0395, 0.7588], ["Sc", 0.6489, 0.1281, 0.4947], ["O", 0.3301, 0.0619, 0.5255], ["O", 0.2717, 0.2794, 0.7702], ["O", 0.5818, 0.0364, 0.8358], ["O", 0.5223, 0.2011, 0.5302], ["Sc", 0.8707, 0.1253, 0.7388], ["O", 0.4913, 0.7551, 0.6685], ["O", 0.9751, 1.0, 0.5647], ["O", 0.3221, 0.7289, 0.8886], ["O", 0.9857, 0.1921, 0.9564], ["O", 0.1861, 0.8598, 0.5549], ["O", 0.945, 0.5516, 0.8147], ["O", 0.1825, 0.5286, 0.753], ["Sc", 0.3372, 0.4429, 0.5898], ["O", 0.0824, 0.5079, 0.4506], ["Sc", 0.2707, 0.4513, 0.8039], ["O", 0.7783, 0.7843, 0.8034], ["Sc", 0.8988, 0.6861, 0.7752], ["O", 0.2851, 0.4613, 0.867], ["Ge", 0.4394, 0.7713, 0.6168], ["O", 0.2591, 0.2894, 0.4595], ["O", 0.8992, 0.0474, 0.6795], ["O", 0.4567, 0.2905, 0.9606], ["Sc", 0.4333, 0.1233, 0.5784], ["Sc", 0.6466, 0.6351, 0.9148], ["O", 0.8051, 0.9908, 0.9618], ["O", 0.5494, 0.4839, 0.8981], ["O", 0.5089, 0.2536, 0.8727], ["O", 0.7833, 0.2561, 0.6411], ["Ge", 0.9417, 0.796, 0.9104], ["Ge", 0.1949, 0.6905, 0.7652], ["O", 0.4744, 0.1198, 0.6358], ["Sc", 0.4, 0.3691, 0.9094], ["O", 0.2757, 0.6789, 0.4515], ["Ge", 0.413, 0.2746, 0.7431], ["O", 0.739, 0.2113, 0.8945], ["O", 0.8851, 0.38, 0.423], ["O", 0.3154, 0.7482, 0.7346], ["O", 0.005, 0.1818, 0.8753], ["O", 0.68, 0.4769, 0.8038], ["Sc", 0.128, 0.1777, 0.7859], ["O", 0.7073, 0.2396, 0.8129], ["Sc", 0.8915, 0.0795, 0.9191], ["Sc", 0.2593, 0.506, 0.4699], ["O", 0.3615, 0.5328, 0.6875]]}, "structure_after_r2scan": {"lattice_angstrom": [[10.88, 0.0, 0.0], [0.0, 10.88, 0.0], [0.0, 0.0, 32.996]], "sites_fractional": [["Si", 0.0215, 0.0267, 0.4128], ["Si", 0.224, 0.237, 0.4138], ["Si", 0.9952, 0.4837, 0.412], ["Si", 0.2652, 0.8098, 0.4221], ["Si", 0.4955, 0.991, 0.4124], ["Si", 0.7833, 0.2824, 0.4133], ["Si", 0.5214, 0.5054, 0.4137], ["Si", 0.7214, 0.7181, 0.4119], ["Si", 0.1233, 0.3712, 0.3684], ["Si", 0.3776, 0.1324, 0.3739], ["Si", 0.1273, 0.881, 0.3719], ["Si", 0.3793, 0.6124, 0.3735], ["Si", 0.6326, 0.3735, 0.3713], ["Si", 0.8771, 0.1293, 0.3722], ["Si", 0.6286, 0.8739, 0.371], ["Si", 0.8777, 0.6249, 0.3724], ["Si", 0.9981, 0.2479, 0.3285], ["Si", 0.2543, 0.0051, 0.3309], ["Si", 0.002, 0.7511, 0.3314], ["Si", 0.2483, 0.5003, 0.3304], ["Si", 0.5025, 0.2521, 0.331], ["Si", 0.7528, 0.0014, 0.3307], ["Si", 0.496, 0.7516, 0.3316], ["Si", 0.753, 0.5019, 0.33], ["Si", 0.125, 0.125, 0.2885], ["Si", 0.375, 0.375, 0.2885], ["Si", 0.125, 0.625, 0.2885], ["Si", 0.375, 0.875, 0.2885], ["Si", 0.625, 0.125, 0.2885], ["Si", 0.875, 0.375, 0.2885], ["Si", 0.625, 0.625, 0.2885], ["Si", 0.875, 0.875, 0.2885], ["Si", 0.0, 0.0, 0.2473], ["Si", 0.25, 0.25, 0.2473], ["Si", 0.0, 0.5, 0.2473], ["Si", 0.25, 0.75, 0.2473], ["Si", 0.5, 0.0, 0.2473], ["Si", 0.75, 0.25, 0.2473], ["Si", 0.5, 0.5, 0.2473], ["Si", 0.75, 0.75, 0.2473], ["Si", 0.125, 0.375, 0.2061], ["Si", 0.375, 0.125, 0.2061], ["Si", 0.125, 0.875, 0.2061], ["Si", 0.375, 0.625, 0.2061], ["Si", 0.625, 0.375, 0.2061], ["Si", 0.875, 0.125, 0.2061], ["Si", 0.625, 0.875, 0.2061], ["Si", 0.875, 0.625, 0.2061], ["Si", 0.0, 0.25, 0.1649], ["Si", 0.25, 0.0, 0.1649], ["Si", 0.0, 0.75, 0.1649], ["Si", 0.25, 0.5, 0.1649], ["Si", 0.5, 0.25, 0.1649], ["Si", 0.75, 0.0, 0.1649], ["Si", 0.5, 0.75, 0.1649], ["Si", 0.75, 0.5, 0.1649], ["Si", 0.125, 0.125, 0.1236], ["Si", 0.375, 0.375, 0.1236], ["Si", 0.125, 0.625, 0.1236], ["Si", 0.375, 0.875, 0.1236], ["Si", 0.625, 0.125, 0.1236], ["Si", 0.875, 0.375, 0.1236], ["Si", 0.625, 0.625, 0.1236], ["Si", 0.875, 0.875, 0.1236], ["Si", 0.0008, 0.9998, 0.0815], ["Si", 0.2481, 0.2501, 0.08], ["Si", 0.0066, 0.4923, 0.0823], ["Si", 0.2498, 0.7495, 0.0816], ["Si", 0.5002, 0.9991, 0.0824], ["Si", 0.7468, 0.2532, 0.0841], ["Si", 0.4974, 0.502, 0.0815], ["Si", 0.7505, 0.7502, 0.082], ["Si", 0.1231, 0.3694, 0.0352], ["Si", 0.3727, 0.1205, 0.0407], ["Si", 0.1249, 0.874, 0.0397], ["Si", 0.3728, 0.6238, 0.0384], ["Si", 0.6221, 0.3746, 0.0424], ["Si", 0.8704, 0.1291, 0.0444], ["Si", 0.6262, 0.876, 0.0405], ["Si", 0.8778, 0.6187, 0.0449], ["Si", 0.9607, 0.2662, 0.9972], ["Si", 0.267, 0.9796, 0.9972], ["Si", 0.017, 0.7214, 0.0028], ["Si", 0.2294, 0.5211, 0.9945], ["Si", 0.515, 0.2314, 0.001], ["Si", 0.7286, 0.0287, 0.0017], ["Si", 0.4809, 0.7722, 0.9997], ["Si", 0.7659, 0.4852, 0.0027], ["O", 0.9304, 0.1785, 0.7934], ["O", 0.9545, 0.3682, 0.5914], ["O", 0.3141, 0.2679, 0.6927], ["O", 0.4749, 0.5916, 0.5995], ["Ge", 0.1047, 0.3063, 0.8741], ["O", 0.6875, 0.4351, 0.5801], ["Sc", 0.8186, 0.4343, 0.6923], ["O", 0.704, 0.5639, 0.9683], ["O", 0.2106, 0.0237, 0.9556], ["O", 0.1241, 0.6277, 0.9854], ["Ge", 0.387, 0.718, 0.8413], ["O", 0.0612, 0.1169, 0.7278], ["O", 0.4621, 0.1436, 0.7746], ["O", 0.5489, 0.0411, 0.4543], ["Ge", 0.921, 0.523, 0.8684], ["Sc", 0.4418, 0.8637, 0.9149], ["Sc", 0.6619, 0.3801, 0.8661], ["O", 0.9555, 0.7775, 0.5286], ["Sc", 0.1767, 0.5097, 0.6908], ["O", 0.8099, 0.2985, 0.7322], ["O", 0.9386, 0.7645, 0.9643], ["O", 0.6238, 0.1319, 0.9911], ["Ge", 0.1413, 0.7879, 0.6496], ["O", 0.1467, 0.9434, 0.6665], ["O", 0.041, 0.4423, 0.8954], ["Ge", 0.8158, 0.0521, 0.5648], ["O", 0.2319, 0.6498, 0.8186], ["Ge", 0.5924, 0.1207, 0.8861], ["O", 0.5394, 0.7651, 0.8705], ["O", 0.7272, 0.2376, 0.4552], ["O", 0.7695, 0.7725, 0.4535], ["O", 0.2712, 0.7389, 0.6232], ["Ge", 0.0561, 0.3399, 0.6321], ["O", 0.5493, 0.6336, 0.7406], ["O", 0.0072, 0.9343, 0.9047], ["O", 0.3846, 0.848, 0.8108], ["O", 0.6196, 0.6141, 0.4243], ["O", 0.0484, 0.7635, 0.7671], ["O", 0.7732, 0.5268, 0.8877], ["O", 0.7353, 0.0149, 0.6077], ["O", 0.1281, 0.1269, 0.4256], ["Ge", 0.0262, 0.8552, 0.5668], ["Sc", 0.3661, 0.0177, 0.8251], ["O", 0.7884, 0.2089, 0.5527], ["O", 0.8658, 0.3807, 0.9885], ["Sc", 0.1744, 0.0489, 0.8957], ["O", 0.3194, 0.2831, 0.5643], ["O", 0.0174, 0.791, 0.6141], ["O", 0.1137, 0.3362, 0.8219], ["O", 0.8148, 0.0302, 0.8568], ["Ge", 0.0551, 0.0723, 0.6766], ["O", 0.5378, 0.265, 0.7061], ["Ge", 0.6153, 0.1165, 0.7901], ["O", 0.008, 0.6645, 0.8885], ["O", 0.4391, 0.4113, 0.7694], ["O", 0.4719, 0.3756, 0.6252], ["O", 0.5268, 0.7352, 0.9548], ["Sc", 0.8621, 0.8727, 0.4888], ["Sc", 0.8324, 0.401, 0.7847], ["O", 0.5765, 0.9908, 0.9147], ["O", 0.0916, 0.1829, 0.6389], ["O", 0.6823, 0.5164, 0.6605], ["O", 0.0033, 0.409, 0.6769], ["Sc", 0.7, 0.8687, 0.8502], ["Sc", 0.1945, 0.5826, 0.8984], ["Ge", 0.4204, 0.6693, 0.7086], ["Ge", 0.7982, 0.3233, 0.5913], ["Ge", 0.8535, 0.1832, 0.8414], ["O", 0.8414, 0.5369, 0.7414], ["O", 0.1884, 0.4316, 0.6252], ["O", 0.9615, 0.9762, 0.4537], ["Ge", 0.7271, 0.0953, 0.6568], ["O", 0.4419, 0.4561, 0.4513], ["O", 0.2237, 0.2343, 0.8998], ["O", 0.3948, 0.8808, 0.4199], ["O", 0.3408, 0.9855, 0.8833], ["O", 0.2741, 0.4906, 0.9485], ["Ge", 0.238, 0.9392, 0.5099], ["O", 0.2085, 0.8504, 0.4678], ["O", 0.7798, 0.7827, 0.8984], ["O", 0.1037, 0.673, 0.683], ["O", 0.1911, 0.0674, 0.8265], ["O", 0.7489, 0.9911, 0.5203], ["O", 0.4493, 0.5803, 0.8213], ["Ge", 0.5417, 0.5336, 0.7812], ["Ge", 0.4467, 0.2558, 0.6617], ["Ge", 0.5898, 0.4936, 0.6197], ["O", 0.3773, 0.878, 0.9844], ["O", 0.8546, 0.3523, 0.8467], ["O", 0.3077, 0.4789, 0.5215], ["Sc", 0.3697, 0.3089, 0.5054], ["O", 0.7113, 0.0399, 0.7582], ["Sc", 0.6482, 0.1334, 0.4938], ["O", 0.3215, 0.0676, 0.5158], ["O", 0.2651, 0.2755, 0.7699], ["O", 0.5729, 0.0331, 0.8358], ["O", 0.5168, 0.2112, 0.5267], ["Sc", 0.8603, 0.1273, 0.7381], ["O", 0.4798, 0.7662, 0.6716], ["O", 0.9717, 0.0105, 0.5647], ["O", 0.3149, 0.7213, 0.8906], ["O", 0.9809, 0.1912, 0.9564], ["O", 0.1855, 0.8797, 0.5547], ["O", 0.9333, 0.5495, 0.8163], ["O", 0.1767, 0.5269, 0.7534], ["Sc", 0.326, 0.46, 0.5856], ["O", 0.0809, 0.5269, 0.4487], ["Sc", 0.265, 0.4451, 0.8045], ["O", 0.767, 0.7811, 0.8061], ["Sc", 0.8866, 0.6848, 0.7774], ["O", 0.2773, 0.4533, 0.8674], ["Ge", 0.4376, 0.7759, 0.6184], ["O", 0.2551, 0.3097, 0.4559], ["O", 0.8919, 0.0556, 0.678], ["O", 0.451, 0.2872, 0.9621], ["Sc", 0.4131, 0.1346, 0.5708], ["Sc", 0.6389, 0.6299, 0.916], ["O", 0.8002, 0.9881, 0.962], ["O", 0.541, 0.4782, 0.8991], ["O", 0.4983, 0.2461, 0.8739], ["O", 0.7759, 0.2631, 0.6401], ["Ge", 0.9338, 0.7929, 0.9122], ["Ge", 0.1859, 0.6869, 0.768], ["O", 0.4536, 0.1315, 0.6286], ["Sc", 0.3921, 0.3639, 0.9105], ["O", 0.2963, 0.6625, 0.4206], ["Ge", 0.4037, 0.2715, 0.7412], ["O", 0.7291, 0.2077, 0.8964], ["O", 0.8883, 0.3848, 0.4241], ["O", 0.3064, 0.7465, 0.7378], ["O", 0.9966, 0.1782, 0.8749], ["O", 0.6691, 0.472, 0.8049], ["Sc", 0.1207, 0.1758, 0.7863], ["O", 0.6998, 0.2341, 0.8136], ["Sc", 0.883, 0.08, 0.9193], ["Sc", 0.2593, 0.5127, 0.4629], ["O", 0.3549, 0.5389, 0.6874]]}, "definitions": "The barrier for holes is the channel's valence edge less the insulator's, and that for electrons is the insulator's conduction edge less the channel's. By our own rule, the glass's valence edge passes over one filled level for every 20 anions, which in oxides usually puts it 0.2 to 0.7 eV under the highest, and with nitrogen can put it further. Its conduction edge passes over up to as many empty levels that are spread over fewer than ten atoms.", "run_times": ["r²SCAN and HSE06 on the channel's crystal in our DFT code (8 atoms): 26 s on 16 vCPUs (Intel Xeon).", "melt, quench and vibrations of the glass with PET-MAD, 6 runs (110 atoms): 2,510 to 2,590 s each on 4 vCPUs (AMD EPYC).", "r²SCAN relaxation of the glass in our DFT code, 6 runs (110 atoms): 174 to 908 s each on 16 vCPUs (AMD EPYC, Intel Xeon).", "levels of the glass in our DFT code, once with HSE06 and twice with dielectric-dependent PBE0, 6 runs (110 atoms): 329 to 1,428 s each on 16 vCPUs (AMD EPYC).", "melt and quench of the insulator on the channel with PET-MAD, 10 runs (225 atoms): 663 to 1,598 s each on 16 vCPUs (AMD EPYC, Intel Xeon).", "r²SCAN relaxation of the stack in our DFT code, 10 runs (225 atoms): 135 to 292 s each on 16 vCPUs (AMD EPYC, Intel Xeon)."]}